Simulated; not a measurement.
{"material": "β-Ga₂O₃/β-Al₀.₇₅In₀.₂₅GaO₃ on β-AlGaO₃(001)", "family": "junctions of β-Ga₂O₃'s alloys", "design": {"substrate": "beta-AlGaO3", "face": "001", "first": "beta-Ga2O3", "second": "beta-Al0.75In0.25GaO3"}, "junction": "β-Ga₂O₃/β-Al₀.₇₅In₀.₂₅GaO₃ on β-AlGaO₃(001)", "structure": "β-gallia", "substrate": "β-AlGaO₃", "face": "(001)", "method": {"program": "dft", "version": "0.2.0 for most permittivities and relaxations of superlattices", "settings": "PAW at 520 eV. Each layer is relaxed in r²SCAN as a strained bulk crystal. Its band edges are those of a dielectric-dependent hybrid, which is PBE0 with its share of exact exchange set once to the inverse of the layer's electronic permittivity in r²SCAN. r²SCAN adds the shifts from a finer k-mesh and from spin–orbit coupling. The potentials at the atoms of an r²SCAN superlattice line up the two layers, whose middles are held while the interfaces relax, and the barriers are the mean of its two interfaces'."}, "check_against_measurements": {"summary": "The barrier for electrons was compared with 10 measured junctions of β-(Al,Ga)₂O₃ on β-Ga₂O₃ (Bhuiyan et al., 2020, 2021 and 2023; Wakabayashi et al., 2018), each a valence offset from photoemission plus measured gaps, with up to 52% Al, which was rounded to eighths. Its mean error was 0.07 eV in a value and 0.12 eV in a change between two junctions, but nine of the ten come from one laboratory and are uncertain by 0.15 to 0.2 eV, and four are on (100), which isn't offered here since its calculated value depends by up to 0.2 eV on where the alloy's cell is cut. The barrier for holes, on which the type of alignment rests, failed its check, and the face's effect, alloys with In or more Al, other substrates and the gaps are unchecked.", "properties": {"barrier for electrons": {"bar": "met", "least_change_taken_as_resolved": "0.2 eV"}}, "failed": {"barrier for holes": "an error in a change of 0.133 eV, against a bar of 0.06 and 0.125 for predicting no change"}}, "warnings": "An alloy is one small ordered cell, the interfaces are undoped, and the atoms don't vibrate. Whether a layer could be grown, or would relax its strain, separate or take another structure, is untested.", "definitions": "The barrier for electrons is the second layer's conduction edge less the first's, and that for holes is the first's valence edge less the second's. Of the four methods, the last is the result, and the only one that the check against measurements speaks of. The substrate only sets the lattice in the plane. Strain is positive under tension, against a lattice that in an alloy is interpolated linearly between calculated ones.", "barriers_from_the_first_layer_into_the_second_eV": {"r²SCAN": {"electrons": 0.378, "holes": -0.159}, "HSE06": {"electrons": 0.328, "holes": -0.156}, "dielectric-dependent hybrid": {"electrons": 0.404, "holes": -0.028}, "that hybrid with spin–orbit coupling": {"electrons": 0.404, "holes": -0.028}}, "calculated_alignment": "between straddling and staggered, as one barrier is under 0.1 eV", "layers": [{"material": "β-Ga₂O₃", "is_an_ordered_model_of_an_alloy": false, "strains_along_the_cell_vectors_in_the_plane_percent": [-1.82, -2.14], "principal_strains_in_the_plane_percent": [-2.14, -1.82], "strain_along_the_growth_percent": 1.33, "mean_bonds_A": {"Ga–O": 1.98, "Ga–O in tetrahedra": 1.835}, "electronic_permittivity_r2scan": 3.76, "share_of_exact_exchange": 0.266, "orbitals_of_the_edges_r2scan": {"valence": {"O 2p": 0.986, "Ga 3d": 0.008}, "conduction": {"O 2s": 0.324, "O 2p": 0.01, "Ga 4s": 0.647, "Ga 4p": 0.019}}, "gap_eV": {"r²SCAN": 3.206, "HSE06": 4.362, "dielectric-dependent hybrid": 5.255, "that hybrid with spin–orbit coupling": 5.256}, "structure_before_relaxing_A": {"symbols": ["O", "O", "O", "O", "O", "O", "O", "O", "O", "O", "O", "O", "Ga", "Ga", "Ga", "Ga", "Ga", "Ga", "Ga", "Ga"], "cell": [[12.031, 0.0, 0.0], [0.0, 2.974, 0.0], [-1.403359, 0.0, 5.709155]], "positions": [[1.830745, 0.0, 0.628007], [7.846245, 1.487, 0.628007], [5.606713, 0.0, 1.467253], [11.622213, 1.487, 1.467253], [9.336369, 0.0, 2.494901], [3.320869, 1.487, 2.494901], [1.291272, 0.0, 3.214254], [7.306772, 1.487, 3.214254], [5.020928, 0.0, 4.241902], [-0.994572, 1.487, 4.241902], [8.796895, 0.0, 5.081148], [2.781395, 1.487, 5.081148], [7.499805, 0.0, 1.792675], [1.484305, 1.487, 1.792675], [3.127835, 0.0, 3.91648], [9.143335, 1.487, 3.91648], [10.660521, 0.0, 1.170377], [4.645021, 1.487, 1.170377], [-0.032881, 0.0, 4.538778], [5.982619, 1.487, 4.538778]]}, "structure_after_relaxing_A": {"symbols": ["O", "O", "O", "O", "O", "O", "O", "O", "O", "O", "O", "O", "Ga", "Ga", "Ga", "Ga", "Ga", "Ga", "Ga", "Ga"], "cell": [[12.031, 0.0, 0.0], [0.0, 2.974, 0.0], [-1.382557, 0.0, 5.715948]], "positions": [[1.880016, -0.0, 0.640642], [7.895516, 1.487, 0.640642], [5.603981, -0.0, 1.435672], [11.619481, 1.487, 1.435672], [9.356822, -0.0, 2.511267], [3.341322, 1.487, 2.511267], [1.29162, -0.0, 3.204681], [7.30712, 1.487, 3.204681], [5.044462, -0.0, 4.280275], [-0.971038, 1.487, 4.280275], [8.768426, -0.0, 5.075306], [2.752926, 1.487, 5.075306], [7.479839, -0.0, 1.81249], [1.464339, 1.487, 1.81249], [3.168603, -0.0, 3.903458], [9.184103, 1.487, 3.903458], [10.606939, -0.0, 1.134264], [4.591439, 1.487, 1.134264], [0.041503, 0.0, 4.581683], [6.057003, 1.487, 4.581683]]}}, {"material": "β-Al₀.₇₅In₀.₂₅GaO₃", "is_an_ordered_model_of_an_alloy": true, "strains_along_the_cell_vectors_in_the_plane_percent": [-1.93, -2.07], "principal_strains_in_the_plane_percent": [-2.07, -1.93], "strain_along_the_growth_percent": 1.48, "mean_bonds_A": {"In–O": 2.122, "Al–O": 1.932, "Ga–O in tetrahedra": 1.839}, "electronic_permittivity_r2scan": 3.49, "share_of_exact_exchange": 0.286, "orbitals_of_the_edges_r2scan": {"valence": {"O 2p": 0.977, "Ga 4p": 0.006}, "conduction": {"O 2s": 0.294, "O 2p": 0.077, "In 5s": 0.157, "Al 3s": 0.114, "Ga 4s": 0.335, "Ga 4p": 0.014}}, "gap_eV": {"r²SCAN": 3.425, "HSE06": 4.533, "dielectric-dependent hybrid": 5.631, "that hybrid with spin–orbit coupling": 5.632}, "structure_before_relaxing_A": {"symbols": ["O", "O", "O", "O", "O", "O", "O", "O", "O", "O", "O", "O", "In", "Al", "Al", "Al", "Ga", "Ga", "Ga", "Ga"], "cell": [[12.031, 0.0, 0.0], [0.0, 2.974, 0.0], [-1.359504, 0.0, 5.700863]], "positions": [[1.83557, 0.0, 0.627095], [7.85107, 1.487, 0.627095], [5.617983, 0.0, 1.465122], [11.633483, 1.487, 1.465122], [9.355534, 0.0, 2.491277], [3.340034, 1.487, 2.491277], [1.315962, 0.0, 3.209586], [7.331462, 1.487, 3.209586], [5.053512, 0.0, 4.235741], [-0.961988, 1.487, 4.235741], [8.835926, 0.0, 5.073768], [2.820426, 1.487, 5.073768], [7.513576, 0.0, 1.790071], [1.498076, 1.487, 1.790071], [3.15792, 0.0, 3.910792], [9.17342, 1.487, 3.910792], [10.669512, 0.0, 1.168677], [4.654012, 1.487, 1.168677], [0.001984, 0.0, 4.532186], [6.017484, 1.487, 4.532186]]}, "structure_after_relaxing_A": {"symbols": ["O", "O", "O", "O", "O", "O", "O", "O", "O", "O", "O", "O", "In", "Al", "Al", "Al", "Ga", "Ga", "Ga", "Ga"], "cell": [[12.031, 0.0, 0.0], [0.0, 2.974, 0.0], [-1.361629, 0.0, 5.715152]], "positions": [[1.890158, 0.0, 0.705348], [7.968413, 1.487, 0.481638], [5.421894, 0.0, 1.341261], [11.725188, 1.487, 1.48775], [9.497589, 0.0, 2.636041], [3.258702, 1.487, 2.507939], [1.31192, 0.0, 3.182], [7.407699, 1.487, 3.385992], [4.937735, 0.0, 4.170789], [-0.917397, 1.487, 4.317664], [8.980241, 0.0, 5.110592], [2.737009, 1.487, 4.94373], [7.462988, 0.0, 1.832986], [1.471532, 1.487, 1.850965], [3.108974, 0.0, 3.825276], [9.288768, 1.487, 4.003143], [10.700363, 0.0, 1.198103], [4.402588, 1.487, 1.033747], [0.090884, 0.0, 4.618007], [5.948461, 1.487, 4.518551]]}}], "superlattice": {"thicknesses_A": {"β-Al₀.₇₅In₀.₂₅GaO₃": 14.3, "β-Ga₂O₃": 14.3}, "atoms_held": [1, 4, 7, 10, 13, 16, 19, 21, 23, 25, 26, 28, 31, 34, 37, 39, 41, 44, 46, 48, 51, 53, 54, 56, 58, 60, 63, 66, 69, 72, 75, 78, 80, 82, 85, 88, 91, 93, 95, 98], "structure_before_relaxing_A": {"symbols": ["O", "O", "O", "O", "O", "O", "O", "O", "O", "O", "O", "O", "O", "O", "O", "O", "O", "O", "O", "O", "O", "O", "O", "O", "O", "O", "O", "O", "O", "O", "In", "In", "In", "Al", "Al", "Al", "Al", "Al", "Al", "Al", "Ga", "Ga", "Ga", "Ga", "Ga", "Ga", "Ga", "Ga", "Ga", "Ga", "O", "O", "O", "O", "O", "O", "O", "O", "O", "O", "O", "O", "O", "O", "O", "O", "O", "O", "O", "O", "O", "O", "O", "O", "O", "O", "O", "O", "O", "O", "Ga", "Ga", "Ga", "Ga", "Ga", "Ga", "Ga", "Ga", "Ga", "Ga", "Ga", "Ga", "Ga", "Ga", "Ga", "Ga", "Ga", "Ga", "Ga", "Ga"], "cell": [[12.031, 0.0, 0.0], [0.0, 2.974, 0.0], [5.170535, 0.0, 28.57775]], "positions": [[1.890158, 0.0, 0.705348], [12.559529, 0.0, 6.4205], [11.1979, 0.0, 12.135652], [7.968413, 1.487, 0.481638], [6.606784, 1.487, 6.19679], [5.245155, 1.487, 11.911942], [5.421894, 0.0, 1.341261], [4.060265, 0.0, 7.056413], [2.698636, 0.0, 12.771565], [11.725188, 1.487, 1.48775], [10.363559, 1.487, 7.202902], [9.00193, 1.487, 12.918054], [9.497589, 0.0, 2.636041], [8.13596, 0.0, 8.351193], [6.774331, 0.0, 14.066345], [3.258702, 1.487, 2.507939], [1.897073, 1.487, 8.223091], [12.566444, 1.487, 13.938243], [1.31192, 0.0, 3.182], [11.981291, 0.0, 8.897152], [7.407699, 1.487, 3.385992], [6.04607, 1.487, 9.101144], [4.937735, 0.0, 4.170789], [3.576106, 0.0, 9.885941], [11.113603, 1.487, 4.317664], [9.751974, 1.487, 10.032816], [8.980241, 0.0, 5.110592], [7.618612, 0.0, 10.825744], [2.737009, 1.487, 4.94373], [13.40638, 1.487, 10.658882], [7.462988, 0.0, 1.832986], [6.101359, 0.0, 7.548138], [4.73973, 0.0, 13.26329], [1.471532, 1.487, 1.850965], [12.140903, 1.487, 7.566117], [10.779274, 1.487, 13.281269], [3.108974, 0.0, 3.825276], [1.747345, 0.0, 9.540428], [9.288768, 1.487, 4.003143], [7.927139, 1.487, 9.718295], [10.700363, 0.0, 1.198103], [9.338734, 0.0, 6.913255], [7.977105, 0.0, 12.628407], [4.402588, 1.487, 1.033747], [3.040959, 1.487, 6.748899], [13.71033, 1.487, 12.464051], [12.121884, 0.0, 4.618007], [10.760255, 0.0, 10.333159], [5.948461, 1.487, 4.518551], [4.586832, 1.487, 10.233703], [9.815665, 0.0, 17.786496], [8.433108, 0.0, 23.502444], [3.800165, 1.487, 17.786496], [14.448608, 1.487, 23.502444], [13.53963, 0.0, 18.581526], [12.157073, 0.0, 24.297474], [7.52413, 1.487, 18.581526], [6.141573, 1.487, 24.297474], [5.261471, 0.0, 19.657121], [15.909914, 0.0, 25.373069], [11.276971, 1.487, 19.657121], [9.894414, 1.487, 25.373069], [10.609826, 0.0, 14.634587], [9.227269, 0.0, 20.350535], [7.844712, 0.0, 26.066483], [4.594326, 1.487, 14.634587], [15.242769, 1.487, 20.350535], [13.860212, 1.487, 26.066483], [14.362668, 0.0, 15.710181], [12.980111, 0.0, 21.426129], [11.597554, 0.0, 27.142077], [8.347168, 1.487, 15.710181], [6.964611, 1.487, 21.426129], [5.582054, 1.487, 27.142077], [6.055632, 0.0, 16.505212], [4.673075, 0.0, 22.22116], [15.321518, 0.0, 27.937108], [12.071132, 1.487, 16.505212], [10.688575, 1.487, 22.22116], [9.306018, 1.487, 27.937108], [15.415488, 0.0, 18.958344], [14.032931, 0.0, 24.674292], [9.399988, 1.487, 18.958344], [8.017431, 1.487, 24.674292], [12.486809, 0.0, 15.333364], [11.104252, 0.0, 21.049312], [9.721695, 0.0, 26.76526], [6.471309, 1.487, 15.333364], [5.088752, 1.487, 21.049312], [15.737195, 1.487, 26.76526], [6.511588, 0.0, 18.280118], [5.129031, 0.0, 23.996066], [12.527088, 1.487, 18.280118], [11.144531, 1.487, 23.996066], [9.359709, 0.0, 16.011589], [7.977152, 0.0, 21.727537], [6.594595, 0.0, 27.443485], [3.344209, 1.487, 16.011589], [13.992652, 1.487, 21.727537], [12.610095, 1.487, 27.443485]]}, "structure_after_relaxing_A": {"symbols": ["O", "O", "O", "O", "O", "O", "O", "O", "O", "O", "O", "O", "O", "O", "O", "O", "O", "O", "O", "O", "O", "O", "O", "O", "O", "O", "O", "O", "O", "O", "In", "In", "In", "Al", "Al", "Al", "Al", "Al", "Al", "Al", "Ga", "Ga", "Ga", "Ga", "Ga", "Ga", "Ga", "Ga", "Ga", "Ga", "O", "O", "O", "O", "O", "O", "O", "O", "O", "O", "O", "O", "O", "O", "O", "O", "O", "O", "O", "O", "O", "O", "O", "O", "O", "O", "O", "O", "O", "O", "Ga", "Ga", "Ga", "Ga", "Ga", "Ga", "Ga", "Ga", "Ga", "Ga", "Ga", "Ga", "Ga", "Ga", "Ga", "Ga", "Ga", "Ga", "Ga", "Ga"], "cell": [[12.031, 0.0, 0.0], [0.0, 2.974, 0.0], [5.170535, 0.0, 28.57775]], "positions": [[1.864586, 0.0, 0.721444], [12.559529, 0.0, 6.4205], [11.201078, 0.0, 12.129793], [8.037319, 1.487, 0.481398], [6.606784, 1.487, 6.19679], [5.230557, 1.487, 11.900038], [5.439992, 0.0, 1.381509], [4.060265, 0.0, 7.056413], [2.665057, 0.0, 12.757286], [11.710632, 1.487, 1.468101], [10.363559, 1.487, 7.202902], [9.002468, 1.487, 12.908755], [9.503848, 0.0, 2.648155], [8.13596, 0.0, 8.351193], [6.747659, 0.0, 13.98789], [3.249775, 1.487, 2.52088], [1.897073, 1.487, 8.223091], [12.561271, 1.487, 13.926839], [1.304482, 0.0, 3.183822], [11.981291, 0.0, 8.897152], [7.407416, 1.487, 3.38084], [6.04607, 1.487, 9.101144], [4.932549, 0.0, 4.180862], [3.576106, 0.0, 9.885941], [11.114072, 1.487, 4.31975], [9.751974, 1.487, 10.032816], [8.980241, 0.0, 5.110592], [7.615116, 0.0, 10.81187], [2.737009, 1.487, 4.94373], [13.397081, 1.487, 10.648145], [7.48575, 0.0, 1.818734], [6.101359, 0.0, 7.548138], [4.69223, 0.0, 13.235008], [1.458606, 1.487, 1.852895], [12.140903, 1.487, 7.566117], [10.780258, 1.487, 13.274727], [3.104093, 0.0, 3.831875], [1.747345, 0.0, 9.540428], [9.287607, 1.487, 4.00492], [7.927139, 1.487, 9.718295], [10.682794, 0.0, 1.195736], [9.338734, 0.0, 6.913255], [7.985605, 0.0, 12.59936], [4.425807, 1.487, 1.086684], [3.040959, 1.487, 6.748899], [13.690228, 1.487, 12.450414], [12.121884, 0.0, 4.618007], [10.76245, 0.0, 10.326746], [5.948461, 1.487, 4.518551], [4.584569, 1.487, 10.22232], [9.840819, 0.0, 17.798336], [8.433108, 0.0, 23.502444], [3.787125, 1.487, 17.797263], [14.448608, 1.487, 23.502444], [13.53963, 0.0, 18.581526], [12.162277, 0.0, 24.310645], [7.52413, 1.487, 18.581526], [6.137455, 1.487, 24.276237], [5.261471, 0.0, 19.657121], [15.926349, 0.0, 25.388379], [11.276971, 1.487, 19.657121], [9.886373, 1.487, 25.358373], [10.589754, 0.0, 14.594804], [9.227269, 0.0, 20.350535], [7.824292, 0.0, 26.045947], [4.606321, 1.487, 14.772265], [15.242769, 1.487, 20.350535], [13.886969, 1.487, 26.058753], [14.331019, 0.0, 15.675737], [12.980111, 0.0, 21.426129], [11.550161, 0.0, 27.132738], [8.387985, 1.487, 15.755496], [6.964611, 1.487, 21.426129], [5.636718, 1.487, 27.155031], [6.095066, 0.0, 16.530059], [4.673075, 0.0, 22.22116], [15.427353, 0.0, 27.978535], [12.058736, 1.487, 16.499134], [10.688575, 1.487, 22.22116], [9.207249, 1.487, 27.884585], [15.415488, 0.0, 18.958344], [14.05628, 0.0, 24.676606], [9.399988, 1.487, 18.958344], [7.998666, 1.487, 24.669146], [12.453213, 0.0, 15.313461], [11.104252, 0.0, 21.049312], [9.684719, 0.0, 26.727581], [6.524615, 1.487, 15.380414], [5.088752, 1.487, 21.049312], [15.782121, 1.487, 26.804587], [6.521028, 0.0, 18.298808], [5.129031, 0.0, 23.996066], [12.518439, 1.487, 18.279612], [11.144531, 1.487, 23.996066], [9.395617, 0.0, 16.020752], [7.977152, 0.0, 21.727537], [6.634202, 0.0, 27.496809], [3.28663, 1.487, 16.05249], [13.992652, 1.487, 21.727537], [12.583195, 1.487, 27.357695]]}}, "run_times": ["r²SCAN relaxation of a strained layer in the DFT code, 2 runs (20 atoms): 19 to 50 s each on 16 vCPUs (AMD EPYC, Intel Xeon).", "r²SCAN bands and permittivity of a strained layer in the DFT code, 2 runs (20 atoms): 71 to 94 s each on 16 vCPUs (AMD EPYC).", "r²SCAN, HSE06, dielectric-dependent hybrid and spin–orbit levels of a strained layer in the DFT code, 2 runs (20 atoms): 79 to 106 s each on 16 vCPUs (AMD EPYC).", "r²SCAN relaxation of the superlattice (100 atoms): 119 s on 16 vCPUs (Intel Xeon)."]}